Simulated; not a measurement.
{"formula": "Mg15Cu", "space_group": "P-6m2", "property": "orbital make-up of the electronic states", "method": {"name": "r²SCAN, with Löwdin's projections of the states", "program": "our DFT code", "known_error": "In our tests on 61 crystals, our DFT code and VASP agreed within 0.05 eV on a centre and 1 point on a share nine times in ten, but another choice of orbitals often changes a share by 10 to 60% of itself, and typically moves a centre by 0.1 eV, or by 0.3 for an early metal's d and 0.7 for a metal's p."}, "notes": ["Our DFT code projects the states on free atoms' orbitals, made orthogonal by Löwdin's method, and our own script averages over energy, so counts and shares are approximate.", "A shell's centre is the mean energy of the middle 80% of its filled states, over all its element's atoms, and its marks are the means around their 10% and 90% points. Its count includes its share of the bonds, so a formally empty shell has one too.", "Energies are from the Fermi level, and states are counted down to −12 eV. A shell may have gaps between its marks, so its centre is a mean and needn't be a level. Weight in a distant band can pull a mark far out, and the centre too.", "Densities of states are of both spins, and are converged to about 5%, except beside narrow peaks and in dips. Those at the Fermi level are averaged over about 0.1 eV, so beside a steep edge they take in its tail."], "caution": "Some of these results are doubtful; see the notes after them.", "values": {"filled_shells": {"Cu 3d": {"electrons_per_atom": 9.9, "centre_eV": -2.84, "lower_mark_eV": -3.2, "upper_mark_eV": -2.4}}, "states_at_the_fermi_level_per_eV_per_atom": 0.36, "mean_states_per_eV_per_atom_in_ranges_from_the_fermi_level": {"−1.5 to 0 eV": 0.37, "−0.3 to 0 eV": 0.31, "0 to 0.3 eV": 0.33, "0 to 1.5 eV": 0.41}, "shares_at_the_fermi_level_percent": {"Cu 3d": 1, "the rest": 99}, "states_at_the_fermi_level_per_eV_per_atom_of_its_element": {"Cu 3d": 0.061}}, "structure": {"cell": {"a": 6.275, "c": 10.093}, "sites": [["Mg", "1a", 0, 0, 0], ["Mg", "2h", "1/3", "2/3", 0.2464], ["Mg", "3j", 0.5018, 0.4982, 0], ["Mg", "3k", 0.4975, 0.5025, 0.5], ["Mg", "6n", 0.837, 0.163, 0.2602], ["Cu", "1b", 0, 0, 0.5]], "relaxed_in": "r²SCAN", "starting_structure": "a calculated one from the Materials Project"}, "ground_state": {"method": "r²SCAN", "program": "our DFT code", "energy_above_hull_meV_per_atom": 41, "magnetic_order": "none"}, "notes_on_the_results": {"notes": ["Within 1.5 eV of the Fermi level the density of states, per eV and atom and averaged over about 0.1 eV, is highest (0.52) at +1.15 eV. Within 1.5 eV of the Fermi level it is lowest (0.30) at −0.25 eV.", "The rest of the states lies in shells that aren't named, such as most elements' outer s, or in no orbital, as between the atoms. At the Fermi level it is so large that the named shells are a poor description. Most metals' empty p shells aren't projected on, so their neighbours' counts and shares take in part of that weight."]}, "run_times": {"this_property": ["Our DFT code, r²SCAN single point with density of states (16 atoms, 196 k-points, 1,008-point k-mesh for the density of states): 66 s on 16 vCPUs (Intel Xeon)."]}}